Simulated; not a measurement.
{"material": "amorphous SiO₂/largely crystalline HfO₂ with an oxide layer of 75% Nd and 25% Sr", "family": "dipole layers between amorphous silica and largely crystalline hafnia", "design": {"dopant": "Nd", "codopant": "Sr", "share": 25}, "added_cations_1e14_per_cm2": {"Nd": 5.44, "Sr": 1.81}, "method": "Learned potentials made this structure. NEP89 quenched the two films, and PET-MAD relaxed them, and then, with every mass set to 25 u, melted the middle of the stack at 5000 K, held it at 3200 K for 4.5 ps, cooled it to 1400 K in 9 ps and then to 100 K, and relaxed it. r²SCAN in our DFT code at 500 eV (PAW, Γ point, dipole correction) then relaxed it for up to 12 steps, towards 0.12 eV/Å. Atoms tagged 0 stayed where the potentials put them, and those tagged 2 moved as one body. The undoped stacks' and crystalline oxides' values were calculated beforehand in our DFT code, with the same PAW files. A threshold shift is the vacuum step of a blank, which is the same stack with a layer of HfO₂, less this stack's. The learned potential is poor for open 4f shells, so it melted La in place of Nd, and only the DFT relaxation tells the two apart. There Nd is trivalent, with its 4f electrons held in the core, so their levels are left out of the gap.", "check_against_measurements": "This method missed its check: for six elements, differences between mean shifts were 0.32 V off, where 0.25 was allowed and predicting no change gives 0.44. That supports a large change's direction, and not its size. The other quantities are unchecked. No measured shift was compared for Nd. Measured with Sr alone, in other stacks: the most negative of five caps of unknown dose (Kirsch et al., Applied Physics Letters, 2008), whose shifts were 0.25 to 0.6 V in size (Sivasubramani et al., VLSI Symposium 2007).", "limits": "There is no silicon channel, gate metal or fixed charge, and the layer was put at the interface by hand. The potentials have no explicit long-range electrostatics. PET-MAD's energies favour large dipoles more than r²SCAN's do, so it probably exaggerates differences between layers. The slab's free faces can set its gap. The melt's height is fixed by an assumed volume for each oxide, which the added thickness mostly repeats.", "note": "This is one small glass. Its step scatters from glass to glass by 0.6 to 1.2 V, depending on the layer, so only the mean of many is a prediction. A state's shares are as our DFT code divides it among the atoms, and another division would give other shares.", "caution": "Some of these results are doubtful; see the notes after them.", "zero_of_the_shifts": "The blank only adds HfO₂ to HfO₂, which should shift nothing, yet its vacuum step lies 0.26 ± 0.05 V from that of the stack with no layer, for an unknown cause. So the zero of these shifts is unsure by about that much, and those from the blank were mostly more negative than the measured ones.", "threshold_shift_of_all_cells_V": {"mean": -0.916, "standard_error": 0.079, "cells": 127, "mean_from_the_stack_with_no_layer": -0.652}, "r2SCAN": {"vacuum_step_hafnia_less_silica_eV": -1.482, "slab_gap_eV": 3.928, "highest_filled_state_shares": {"O": 0.96, "Si": 0.0, "Hf": 0.03, "Sr": 0.0, "Nd": 0.01}, "lowest_empty_state_shares": {"O": 0.5, "Si": 0.01, "Hf": 0.27, "Sr": 0.01, "Nd": 0.2}, "threshold_shift_V": -0.208, "largest_force_left_eV_per_angstrom": 0.056, "dopants": {"Nd": {"effective_coordination_number": 5.18, "oxygen_bond_angstrom": 2.379, "share_of_its_oxygens_on_Si": 0.62, "share_of_its_oxygens_on_Hf": 0.52}, "Sr": {"effective_coordination_number": 5.55, "oxygen_bond_angstrom": 2.613, "share_of_its_oxygens_on_Si": 0.92, "share_of_its_oxygens_on_Hf": 0.08}}, "Si_O_Si_bridges": 39, "oxygens_on_one_Si": 18, "O_O_bonds": 0}, "structure_from_the_learned_potentials": {"cell_angstrom": [10.5, 10.5, 29.0], "elements": "O O O O O O O O O Si O O Si Si O Si Si Si O O O O O O O Si O O O O O Si O O O O O O O O O O Si Si Si O Si O O O Si O O O Si Si O O Si Si Si O Si O Si Si O O Si O Si Si O Hf O O O O O O O Hf Hf O O O Hf Hf O Hf O O O Hf Hf O Hf O O O Hf O O O O O O Hf O O O O Hf O O Hf O Hf Hf O O O O Hf O Hf O O O O O Hf O Hf Hf O Hf Hf O Hf O Hf O O Sr O Nd O O O O O O O O Nd Nd Sr O O Nd Nd Nd", "tags": "1001000100101011101011011101100011011110001100100000001011101111101100002221211212211121211222111111121212112122211111221221121112222212212221221111111111111111111", "positions_angstrom": [[1.865, 1.649, 10.27], [7.977, 2.748, 6.716], [0.426, 9.484, 7.298], [0.256, 2.383, 12.29], [2.584, 2.646, 5.589], [4.185, 0.449, 6.05], [9.515, 9.741, 5.112], [1.696, 5.893, 9.836], [2.039, 4.202, 7.615], [7.746, 1.691, 7.912], [0.353, 10.377, 11.609], [6.371, 1.012, 7.455], [2.818, 0.904, 9.207], [0.568, 9.525, 5.672], [3.519, 0.862, 15.227], [5.275, 4.98, 9.516], [1.785, 6.108, 11.462], [9.56, 9.828, 8.086], [2.475, 1.02, 12.714], [1.297, 8.131, 5.175], [2.537, 6.401, 17.411], [4.414, 1.272, 9.154], [8.597, 4.931, 5.475], [9.541, 7.365, 14.626], [7.411, 2.001, 9.475], [0.515, 3.874, 13.011], [0.085, 3.268, 6.087], [8.912, 8.591, 12.067], [5.608, 6.15, 10.667], [8.351, 9.051, 7.331], [9.152, 0.88, 7.916], [5.559, 10.349, 6.708], [9.563, 4.557, 12.981], [1.448, 6.72, 15.082], [2.138, 6.81, 7.35], [3.244, 9.837, 9.721], [8.452, 6.039, 10.052], [6.099, 10.17, 10.294], [0.701, 6.929, 12.435], [9.245, 4.48, 8.059], [2.243, 1.184, 7.741], [7.773, 6.522, 7.426], [2.457, 7.473, 16.182], [4.773, 6.501, 12.041], [9.147, 3.828, 6.55], [1.614, 5.299, 5.292], [4.699, 1.92, 15.537], [8.038, 7.598, 5.089], [1.598, 0.23, 5.339], [6.657, 4.666, 8.686], [1.607, 3.85, 6.097], [4.051, 5.562, 8.608], [10.165, 6.702, 6.455], [6.602, 9.758, 5.568], [6.937, 1.038, 10.703], [1.216, 6.734, 6.015], [8.359, 0.561, 11.371], [1.166, 9.087, 14.051], [4.832, 10.157, 9.292], [2.69, 1.112, 6.172], [0.52, 7.629, 13.979], [1.715, 4.587, 12.093], [9.399, 9.797, 11.184], [3.182, 6.908, 11.758], [1.237, 1.202, 11.721], [8.066, 5.465, 8.606], [4.656, 3.758, 10.32], [9.582, 9.402, 9.622], [8.619, 6.443, 6.053], [5.19, 9.317, 7.94], [2.451, 5.576, 8.363], [8.099, 9.102, 5.719], [5.68, 3.872, 22.094], [4.21, 7.373, 23.481], [2.914, 2.126, 23.856], [7.201, 5.933, 14.725], [5.356, 9.122, 23.907], [4.214, 5.555, 19.666], [8.349, 7.227, 17.977], [8.209, 3.874, 21.904], [5.203, 2.9, 14.333], [6.796, 5.622, 22.384], [1.546, 2.125, 22.381], [9.007, 1.162, 14.82], [7.79, 2.305, 17.69], [1.936, 8.856, 16.847], [1.547, 9.124, 22.379], [3.036, 3.962, 19.826], [0.108, 2.122, 23.908], [3.012, 0.637, 19.742], [7.452, 5.794, 20.159], [2.915, 9.127, 23.854], [2.913, 5.628, 23.855], [4.21, 0.372, 23.484], [8.056, 3.681, 19.482], [4.26, 2.385, 19.721], [5.733, 2.021, 18.233], [4.546, 7.871, 18.915], [9.721, 4.248, 18.574], [4.34, 0.384, 18.333], [8.898, 7.599, 19.85], [2.96, 7.374, 21.896], [2.136, 9.18, 20.003], [5.355, 5.622, 23.906], [0.412, 7.44, 19.001], [8.164, 5.625, 23.86], [0.184, 2.46, 16.71], [8.053, 0.609, 16.444], [0.43, 3.875, 22.094], [6.889, 0.041, 18.232], [0.431, 7.375, 22.093], [0.108, 9.124, 23.907], [9.461, 7.374, 23.486], [9.371, 1.929, 19.847], [4.526, 2.977, 16.788], [5.91, 6.225, 18.859], [1.741, 2.23, 20.314], [7.919, 7.347, 15.982], [4.209, 3.872, 23.484], [8.21, 0.374, 21.902], [9.656, 9.518, 19.782], [8.166, 2.126, 23.861], [8.211, 7.373, 21.902], [0.39, 2.448, 18.676], [6.034, 6.768, 16.923], [6.797, 2.124, 22.386], [7.266, 8.922, 20.292], [6.843, 2.034, 20.2], [1.914, 3.78, 18.201], [2.96, 0.374, 21.898], [5.682, 0.374, 22.094], [9.462, 0.373, 23.485], [0.431, 0.374, 22.09], [1.545, 5.626, 22.38], [2.676, 7.168, 19.508], [5.356, 2.123, 23.911], [6.798, 9.124, 22.384], [8.058, 0.308, 19.817], [5.684, 7.373, 22.093], [9.46, 3.873, 23.488], [8.165, 9.126, 23.859], [0.588, 9.356, 18.324], [2.957, 3.874, 21.9], [0.107, 5.624, 23.909], [3.567, 9.27, 13.335], [1.508, 0.683, 18.372], [5.138, 5.277, 15.286], [1.144, 3.566, 14.467], [6.183, 1.829, 11.862], [6.3, 4.212, 18.494], [7.276, 9.168, 15.833], [1.752, 5.569, 20.331], [3.846, 7.721, 15.399], [9.753, 10.192, 17.075], [5.504, 7.708, 12.763], [0.912, 0.927, 15.202], [0.649, 4.756, 16.566], [8.097, 2.524, 13.204], [5.978, 1.044, 16.092], [4.686, 5.168, 12.974], [5.115, 9.205, 17.025], [8.124, 6.545, 12.227], [4.096, 2.925, 12.231]]}, "structure_after_r2SCAN": {"cell_angstrom": [10.5, 10.5, 29.0], "elements": "O O O O O O O O O Si O O Si Si O Si Si Si O O O O O O O Si O O O O O Si O O O O O O O O O O Si Si Si O Si O O O Si O O O Si Si O O Si Si Si O Si O Si Si O O Si O Si Si O Hf O O O O O O O Hf Hf O O O Hf Hf O Hf O O O Hf Hf O Hf O O O Hf O O O O O O Hf O O O O Hf O O Hf O Hf Hf O O O O Hf O Hf O O O O O Hf O Hf Hf O Hf Hf O Hf O Hf O O Sr O Nd O O O O O O O O Nd Nd Sr O O Nd Nd Nd", "tags": "1001000100101011101011011101100011011110001100100000001011101111101100002221211212211121211222111111121212112122211111221221121112222212212221221111111111111111111", "positions_angstrom": [[1.911, 1.739, 10.173], [7.977, 2.748, 6.716], [0.426, 9.484, 7.298], [0.407, 2.455, 12.231], [2.584, 2.646, 5.589], [4.185, 0.449, 6.05], [9.515, 9.741, 5.112], [1.759, 5.944, 9.828], [2.039, 4.202, 7.615], [7.746, 1.691, 7.912], [0.489, 10.448, 11.588], [6.371, 1.012, 7.455], [2.877, 0.941, 9.181], [0.568, 9.525, 5.672], [4.141, 0.932, 14.792], [5.268, 4.924, 9.501], [2.046, 6.126, 11.419], [9.56, 9.828, 8.086], [2.635, 1.142, 12.594], [1.297, 8.131, 5.175], [3.44, 5.995, 17.032], [4.47, 1.279, 9.082], [8.597, 4.931, 5.475], [10.149, 7.263, 14.659], [7.429, 1.985, 9.482], [0.733, 3.947, 12.912], [0.085, 3.268, 6.087], [9.163, 8.608, 12.131], [5.73, 6.045, 10.616], [8.351, 9.051, 7.331], [9.152, 0.88, 7.916], [5.559, 10.349, 6.708], [9.797, 4.645, 12.837], [2.065, 6.64, 14.959], [2.138, 6.81, 7.35], [3.29, 9.891, 9.768], [8.516, 6.038, 10.021], [6.132, 10.155, 10.294], [1.03, 6.967, 12.406], [9.245, 4.48, 8.059], [2.243, 1.184, 7.741], [7.773, 6.522, 7.426], [3.25, 7.216, 15.957], [5.024, 6.463, 12.012], [9.147, 3.828, 6.55], [1.614, 5.299, 5.292], [5.388, 1.801, 15.325], [8.038, 7.598, 5.089], [1.598, 0.23, 5.339], [6.657, 4.666, 8.686], [1.607, 3.85, 6.097], [4.051, 5.562, 8.608], [10.165, 6.702, 6.455], [6.602, 9.758, 5.568], [7.016, 0.997, 10.707], [1.216, 6.734, 6.015], [8.445, 0.53, 11.357], [1.727, 9.049, 14.03], [4.869, 10.171, 9.287], [2.69, 1.112, 6.172], [1.07, 7.589, 13.953], [1.99, 4.595, 12.026], [9.542, 9.808, 11.195], [3.457, 6.907, 11.694], [1.359, 1.287, 11.623], [8.066, 5.465, 8.606], [4.643, 3.71, 10.322], [9.649, 9.407, 9.625], [8.619, 6.443, 6.053], [5.19, 9.317, 7.94], [2.451, 5.576, 8.363], [8.099, 9.102, 5.719], [6.594, 3.532, 21.83], [5.125, 7.032, 23.217], [3.829, 1.786, 23.592], [7.674, 5.825, 14.445], [6.271, 8.782, 23.643], [5.052, 5.282, 19.396], [8.943, 6.848, 17.798], [9.124, 3.534, 21.64], [5.883, 2.926, 14.228], [7.711, 5.282, 22.121], [2.46, 1.785, 22.117], [9.559, 1.061, 14.573], [8.516, 2.013, 17.405], [2.953, 8.523, 16.858], [2.462, 8.784, 22.115], [3.92, 3.66, 19.561], [1.022, 1.782, 23.644], [3.791, 0.288, 19.487], [8.317, 5.445, 19.959], [3.83, 8.787, 23.59], [3.828, 5.288, 23.591], [5.124, 0.032, 23.22], [8.855, 3.359, 19.228], [5.089, 2.035, 19.524], [6.486, 1.719, 18.014], [5.362, 7.626, 18.73], [10.526, 3.984, 18.384], [5.05, 0.118, 18.02], [9.728, 7.234, 19.583], [3.874, 7.034, 21.633], [2.902, 8.83, 19.799], [6.269, 5.282, 23.643], [1.15, 7.089, 18.55], [9.079, 5.285, 23.596], [0.999, 2.255, 16.523], [8.719, 0.32, 16.172], [1.344, 3.535, 21.831], [7.605, -0.241, 17.996], [1.345, 7.034, 21.83], [1.023, 8.784, 23.643], [10.375, 7.034, 23.223], [10.165, 1.588, 19.515], [5.249, 2.746, 16.662], [6.775, 5.972, 18.668], [2.601, 1.918, 20.06], [8.497, 7.074, 15.795], [5.123, 3.531, 23.221], [9.125, 0.034, 21.638], [10.464, 9.169, 19.484], [9.081, 1.786, 23.598], [9.126, 7.033, 21.638], [1.235, 2.166, 18.446], [6.669, 6.516, 16.749], [7.712, 1.784, 22.123], [8.104, 8.572, 20.025], [7.679, 1.705, 19.952], [2.737, 3.517, 17.992], [3.874, 0.034, 21.634], [6.596, 0.034, 21.83], [10.377, 0.032, 23.221], [1.346, 0.034, 21.826], [2.46, 5.285, 22.117], [3.524, 6.888, 19.23], [6.271, 1.783, 23.647], [7.712, 8.783, 22.12], [8.862, -0.029, 19.547], [6.598, 7.033, 21.829], [10.374, 3.533, 23.224], [9.08, 8.786, 23.595], [1.317, 9.078, 17.988], [3.872, 3.534, 21.636], [1.022, 5.284, 23.645], [4.083, 9.358, 13.125], [2.245, 0.354, 18.169], [5.659, 5.127, 15.203], [1.389, 3.635, 14.352], [6.268, 1.761, 11.88], [7.108, 3.948, 18.291], [7.894, 8.902, 15.656], [2.614, 5.274, 20.06], [4.587, 7.528, 15.124], [10.488, 9.932, 16.745], [5.88, 7.672, 12.583], [1.381, 0.919, 14.802], [1.384, 4.623, 16.538], [8.323, 2.532, 13.179], [6.624, 0.804, 15.781], [4.909, 5.166, 13.003], [5.813, 8.9, 16.819], [8.372, 6.564, 12.163], [4.342, 2.949, 12.336]]}, "notes_on_the_results": {"known_limit": "Where our DFT code holds a lanthanide's 4f shell in the core, it uses pslibrary's PAW files with an added f projector. That projector was set by agreement with VASP, so a repeat in VASP isn't wholly independent. "}, "run_times": ["melt and quench of 2 cells with the learned potential PET-MAD, 64 runs (163 atoms): 2,033 to 6,012 s each on 4 vCPUs (AMD EPYC, Intel Xeon).", "r²SCAN relaxation in our DFT code, 127 runs (163 atoms): 137 to 803 s each on 16 vCPUs (AMD EPYC, Intel Xeon).", "HSE06 single point in our DFT code, 4 runs (163 atoms): 498 to 912 s each on 16 vCPUs (AMD EPYC, Intel Xeon)."]}